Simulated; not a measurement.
{"formula": "ScZrCu", "space_group": "I4mm", "property": "electric field gradients and quadrupole couplings", "method": {"name": "r²SCAN", "program": "dft", "known_error": "In our tests on 74 crystals, none a known magnet or with a U, 83 quadrupole couplings lay typically 10% from the measured ones, but small ones can be far off, and in four salts with nearly degenerate d orbitals Fe's Mössbauer splittings were mostly 1.6 to 3 times too large."}, "notes": ["The gradients are for atoms at rest. Vzz is the tensor's principal value of largest size. A coupling is the size of eQVzz/h, for the isotope's tabulated quadrupole moment Q (Stone, IAEA, INDC(NDS)-0833, 2021).", "The gradients are those of the magnetic state, whose order, uneven filling of the orbitals or slight distortion can give a site a gradient or an asymmetry that the structure's symmetry forbids. Where it makes a site's atoms differ, the largest is given. An NQR line leaves out the hyperfine field of that order, which would split it."], "caution": "Some of these results are doubtful; see the notes after them.", "values": {"sites": {"Sc": {"Vzz_1e21_V_per_m2": -0.9, "asymmetry": 0.0, "isotope": "45Sc", "quadrupole_coupling_size_MHz": 4.81, "highest_NQR_line_MHz": 1.03}, "Zr": {"Vzz_1e21_V_per_m2": -0.61, "asymmetry": 0.0, "isotope": "91Zr", "quadrupole_coupling_size_MHz": 2.61, "highest_NQR_line_MHz": 0.782}, "Cu": {"Vzz_1e21_V_per_m2": -2.45, "asymmetry": 0.0, "Vzz_axis": "along c", "isotope": "63Cu", "quadrupole_coupling_size_MHz": 13.0, "highest_NQR_line_MHz": 6.51}}}, "structure": {"cell": {"a": 3.182, "c": 11.454}, "sites": [["Sc", "2a", 0, 0, 0], ["Zr", "2a", 0, 0, 0.2997], ["Cu", "2a", 0, 0, 0.647]], "relaxed_in": "r²SCAN", "starting_structure": "a calculated one from the Open Quantum Materials Database"}, "ground_state": {"method": "r²SCAN", "program": "dft", "energy_above_hull_meV_per_atom": 84, "magnetic_order": "ferromagnetic"}, "notes_on_the_results": {"notes": ["By Löwdin's projections, Cu's d orbitals hold 9.69 electrons, and dxy + dx²−y² − (dxz + dyz)/2 − dz² is −0.01, with z along the axis of Vzz. These counts move charge from anions to cations, so they compare only between sites with like neighbours, and to about 0.03 electron. A positive imbalance makes Vzz more positive, but uneven p orbitals, which aren't counted, often outweigh it.", "At Sc and Zr, a coarser mesh of k-points may change the gradient by up to a quarter, or by 0.04 × 10²¹ V/m² where it is small.", "The remaining notes are on the crystal's structure and ground state.", "DFT often gives a metal weak moments that the real one lacks, so this one's may not be real."]}, "run_times": {"this_property": ["r²SCAN single point with electric field gradients, 2 runs (3 atoms, spin-polarised): 63 s (7,776 k-points) and 1.7 min (18,000 k-points) on 16 vCPUs (Intel Xeon).", "r²SCAN single point (3 atoms, 3,888 k-points, spin-polarised): 3.2 min on 4 vCPUs (Intel Xeon).", "Together these used 56 vCPU-minutes."]}}